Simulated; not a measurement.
{"material": "amorphous Al₀.₉Zn₀.₁O₁.₄₅ on 4H-SiC", "family": "amorphous insulators on GaN and silicon carbide", "design": {"channel": "4H-SiC", "host": "Al", "guest": "Zn", "share": 0.1, "nitrogen": 0}, "what": "one periodic stack of amorphous Al₀.₉Zn₀.₁O₁.₄₅ and 4H-SiC(0001), with two interfaces", "formula": "Al44Zn5C120H24O83Si120", "method": "Quenched from the melt with the learned potential PET-MAD, and partly relaxed in r²SCAN with the channel's inner planes held. The barriers use this stack's line-up, HSE06 edges for the channel, and dielectric-dependent PBE0 edges for the vibrating glass. The channel is two mirrored halves, whose backs are capped with hydrogen and face each other across a gap.", "check_against_measurements": {"summary": "Barriers for holes were compared with 18 photoemission values from three groups, mostly of simple oxides on GaN. A change of insulator within one group's values was 0.63 eV off, against 1.03 eV for predicting no change, but among the metal oxides alone it was hardly better than predicting no change. Barriers for electrons failed the same check (1.6 eV off, no better than no change), and oxynitrides, the interface's own dipole and the other properties are unchecked.", "properties": {"barrier for holes": {"bar": "missed, with an error in a change of 0.63 eV, where 0.5 was allowed and predicting no change gives 1.03", "least_change_taken_as_resolved": "0.65 eV"}}, "failed": {"barrier for electrons": "an error in a change of 1.63 eV, against a bar of 0.50 and 1.60 for predicting no change"}}, "known_limit": "Against 12 measured cases on GaN and SiC, ten of this method's conduction edges were within about 0.8 eV, as often high as low. MgO's was about 3 eV too low, and that of an oxide of Al and Ti 1.5 eV too high. So a change in the barrier for electrons between insulators was no better than predicting none.", "caveats": ["By our own rule, a cell is partly crystallised if its cations' strongest Bragg peak is over half a perfect crystal's. Glassy ones have 0.15 to 0.4 of it, and some lie between.", "The hybrid's gaps of these glasses can miss those of real films by about 2 eV either way. Silica's is 9.9 eV against a measured 8.9 (Afanas'ev and Stesmans, 2000), and MgO's barriers on GaN are 2.3 eV for holes and 0.1 for electrons, against a measured 1.2 and 2.8 (Supardan and colleagues, 2019)."], "against_photoemission": "This very pair wasn't compared. In the check's Al₂O₃ on 4H-SiC, the insulator's conduction edge over the channel's valence edge is 0.82 eV below one group's measured value, and the barrier for holes is 0.71 eV above one group's measured value. This design may miss by another amount.", "quench_ps": 13.8, "partly_crystallised": false, "strongest_bragg_peak_of_the_cations": 0.186, "barriers_ev": {"electrons": -0.298, "holes": 3.98}, "r2scan_gap_at_one_k_point_ev": 1.855, "largest_force_left_ev_angstrom": 0.115, "structure_from_learned_potential": {"lattice_angstrom": [[9.228, 5.328, 0.0], [-9.228, 5.328, 0.0], [0.0, 0.0, 44.996]], "sites_fractional": [["Si", 0.002, 0.5006, 0.6096], ["Si", 0.167, 0.8346, 0.6088], ["Si", 0.0018, 0.0046, 0.6078], ["Si", 0.1679, 0.3387, 0.6087], ["Si", 0.3369, 0.6697, 0.6095], ["Si", 0.3378, 0.1726, 0.6101], ["Si", 0.4961, 0.4997, 0.6092], ["Si", 0.6655, 0.8345, 0.6085], ["Si", 0.5005, 0.9972, 0.6108], ["Si", 0.6624, 0.3327, 0.6086], ["Si", 0.8355, 0.6716, 0.6088], ["Si", 0.827, 0.1648, 0.6093], ["C", 0.1671, 0.6664, 0.5954], ["C", 0.3348, 0.0027, 0.5968], ["C", 0.1697, 0.1716, 0.5958], ["C", 0.3322, 0.5022, 0.5944], ["C", 0.5011, 0.8343, 0.5946], ["C", 0.4996, 0.336, 0.5942], ["C", 0.6668, 0.6669, 0.596], ["C", 0.8324, 0.0014, 0.5947], ["C", 0.6632, 0.1661, 0.595], ["C", 0.8352, 0.5027, 0.5967], ["C", 0.0006, 0.8358, 0.5943], ["C", 0.998, 0.3333, 0.5962], ["Si", 0.1667, 0.6662, 0.5533], ["Si", 0.3341, 0.0009, 0.5539], ["Si", 0.1678, 0.1679, 0.5533], ["Si", 0.3331, 0.5004, 0.553], ["Si", 0.5003, 0.8337, 0.5531], ["Si", 0.4995, 0.3334, 0.553], ["Si", 0.6667, 0.6666, 0.5533], ["Si", 0.8326, 0.0001, 0.553], ["Si", 0.6653, 0.1657, 0.5533], ["Si", 0.834, 0.5008, 0.5534], ["Si", 0.9999, 0.8335, 0.5528], ["Si", 0.9998, 0.3336, 0.5533], ["C", 0.1667, 0.5, 0.5392], ["C", 0.3333, 0.8333, 0.5392], ["C", 0.1667, 1.0, 0.5392], ["C", 0.3333, 0.3333, 0.5392], ["C", 0.5, 0.6667, 0.5392], ["C", 0.5, 0.1667, 0.5392], ["C", 0.6667, 0.5, 0.5392], ["C", 0.8333, 0.8333, 0.5392], ["C", 0.6667, 1.0, 0.5392], ["C", 0.8333, 0.3333, 0.5392], ["C", 0.0, 0.6667, 0.5392], ["C", 0.0, 0.1667, 0.5392], ["Si", 0.1667, 0.5, 0.4971], ["Si", 0.3333, 0.8333, 0.4971], ["Si", 0.1667, 1.0, 0.4971], ["Si", 0.3333, 0.3333, 0.4971], ["Si", 0.5, 0.6667, 0.4971], ["Si", 0.5, 0.1667, 0.4971], ["Si", 0.6667, 0.5, 0.4971], ["Si", 0.8333, 0.8333, 0.4971], ["Si", 0.6667, 1.0, 0.4971], ["Si", 0.8333, 0.3333, 0.4971], ["Si", 0.0, 0.6667, 0.4971], ["Si", 0.0, 0.1667, 0.4971], ["C", 0.1667, 0.6667, 0.4831], ["C", 0.3333, 0.0, 0.4831], ["C", 0.1667, 0.1667, 0.4831], ["C", 0.3333, 0.5, 0.4831], ["C", 0.5, 0.8333, 0.4831], ["C", 0.5, 0.3333, 0.4831], ["C", 0.6667, 0.6667, 0.4831], ["C", 0.8333, 0.0, 0.4831], ["C", 0.6667, 0.1667, 0.4831], ["C", 0.8333, 0.5, 0.4831], ["C", 0.0, 0.8333, 0.4831], ["C", 0.0, 0.3333, 0.4831], ["Si", 0.1667, 0.6667, 0.4412], ["Si", 0.3333, 0.0, 0.4412], ["Si", 0.1667, 0.1667, 0.4412], ["Si", 0.3333, 0.5, 0.4412], ["Si", 0.5, 0.8333, 0.4412], ["Si", 0.5, 0.3333, 0.4412], ["Si", 0.6667, 0.6667, 0.4412], ["Si", 0.8333, 0.0, 0.4412], ["Si", 0.6667, 0.1667, 0.4412], ["Si", 0.8333, 0.5, 0.4412], ["Si", 0.0, 0.8333, 0.4412], ["Si", 0.0, 0.3333, 0.4412], ["C", 1.0, 0.5, 0.4273], ["C", 0.1667, 0.8333, 0.4273], ["C", 0.0, 0.0, 0.4273], ["C", 0.1667, 0.3333, 0.4273], ["C", 0.3333, 0.6667, 0.4273], ["C", 0.3333, 0.1667, 0.4273], ["C", 0.5, 0.5, 0.4273], ["C", 0.6667, 0.8333, 0.4273], ["C", 0.5, 1.0, 0.4273], ["C", 0.6667, 0.3333, 0.4273], ["C", 0.8333, 0.6667, 0.4273], ["C", 0.8333, 0.1667, 0.4273], ["Si", 1.0, 0.5, 0.3852], ["Si", 0.1667, 0.8333, 0.3852], ["Si", 0.0, 0.0, 0.3852], ["Si", 0.1667, 0.3333, 0.3852], ["Si", 0.3333, 0.6667, 0.3852], ["Si", 0.3333, 0.1667, 0.3852], ["Si", 0.5, 0.5, 0.3852], ["Si", 0.6667, 0.8333, 0.3852], ["Si", 0.5, 1.0, 0.3852], ["Si", 0.6667, 0.3333, 0.3852], ["Si", 0.8333, 0.6667, 0.3852], ["Si", 0.8333, 0.1667, 0.3852], ["C", 0.1667, 0.6667, 0.3712], ["C", 0.3333, 0.0, 0.3712], ["C", 0.1667, 0.1667, 0.3712], ["C", 0.3333, 0.5, 0.3712], ["C", 0.5, 0.8333, 0.3712], ["C", 0.5, 0.3333, 0.3712], ["C", 0.6667, 0.6667, 0.3712], ["C", 0.8333, 0.0, 0.3712], ["C", 0.6667, 0.1667, 0.3712], ["C", 0.8333, 0.5, 0.3712], ["C", 0.0, 0.8333, 0.3712], ["C", 0.0, 0.3333, 0.3712], ["H", 0.1667, 0.6667, 0.3474], ["H", 0.3333, 0.0, 0.3474], ["H", 0.1667, 0.1667, 0.3474], ["H", 0.3333, 0.5, 0.3474], ["H", 0.5, 0.8333, 0.3474], ["H", 0.5, 0.3333, 0.3474], ["H", 0.6667, 0.6667, 0.3474], ["H", 0.8333, 0.0, 0.3474], ["H", 0.6667, 0.1667, 0.3474], ["H", 0.8333, 0.5, 0.3474], ["H", 0.0, 0.8333, 0.3474], ["H", 0.0, 0.3333, 0.3474], ["Si", 0.0053, 0.518, 0.9951], ["Si", 0.1679, 0.8452, 0.0003], ["Si", 0.9971, 0.0056, 0.9984], ["Si", 0.1631, 0.3357, 0.9984], ["Si", 0.3373, 0.6745, 0.0], ["Si", 0.3342, 0.175, 0.0008], ["Si", 0.5013, 0.5063, 0.0014], ["Si", 0.6685, 0.8399, 0.0003], ["Si", 0.499, 0.0041, 0.9995], ["Si", 0.6667, 0.3404, 0.9998], ["Si", 0.8318, 0.6718, 0.9992], ["Si", 0.8349, 0.1731, 0.9973], ["C", 0.1701, 0.6761, 0.0127], ["C", 0.335, 0.0081, 0.0142], ["C", 0.1657, 0.1707, 0.0137], ["C", 0.3325, 0.5046, 0.0134], ["C", 0.5013, 0.8393, 0.0142], ["C", 0.501, 0.3391, 0.0147], ["C", 0.6674, 0.6724, 0.0145], ["C", 0.8337, 0.0075, 0.0136], ["C", 0.6669, 0.172, 0.0122], ["C", 0.8354, 0.5058, 0.0125], ["C", 0.9979, 0.838, 0.0135], ["C", 0.9992, 0.3434, 0.0113], ["Si", 0.1667, 0.6676, 0.0553], ["Si", 0.3335, 0.0012, 0.056], ["Si", 0.1661, 0.1671, 0.0556], ["Si", 0.3328, 0.5006, 0.0557], ["Si", 0.5001, 0.8343, 0.056], ["Si", 0.5001, 0.3341, 0.0563], ["Si", 0.6672, 0.6678, 0.0561], ["Si", 0.8338, 0.0018, 0.0554], ["Si", 0.6671, 0.1676, 0.0551], ["Si", 0.8344, 0.5008, 0.0551], ["Si", 0.9993, 0.8341, 0.0555], ["Si", 0.9995, 0.3357, 0.0544], ["C", 0.1667, 0.5, 0.0698], ["C", 0.3333, 0.8333, 0.0698], ["C", 0.1667, 1.0, 0.0698], ["C", 0.3333, 0.3333, 0.0698], ["C", 0.5, 0.6667, 0.0698], ["C", 0.5, 0.1667, 0.0698], ["C", 0.6667, 0.5, 0.0698], ["C", 0.8333, 0.8333, 0.0698], ["C", 0.6667, 1.0, 0.0698], ["C", 0.8333, 0.3333, 0.0698], ["C", 0.0, 0.6667, 0.0698], ["C", 0.0, 0.1667, 0.0698], ["Si", 0.1667, 0.5, 0.1119], ["Si", 0.3333, 0.8333, 0.1119], ["Si", 0.1667, 1.0, 0.1119], ["Si", 0.3333, 0.3333, 0.1119], ["Si", 0.5, 0.6667, 0.1119], ["Si", 0.5, 0.1667, 0.1119], ["Si", 0.6667, 0.5, 0.1119], ["Si", 0.8333, 0.8333, 0.1119], ["Si", 0.6667, 1.0, 0.1119], ["Si", 0.8333, 0.3333, 0.1119], ["Si", 0.0, 0.6667, 0.1119], ["Si", 0.0, 0.1667, 0.1119], ["C", 0.1667, 0.6667, 0.1259], ["C", 0.3333, 0.0, 0.1259], ["C", 0.1667, 0.1667, 0.1259], ["C", 0.3333, 0.5, 0.1259], ["C", 0.5, 0.8333, 0.1259], ["C", 0.5, 0.3333, 0.1259], ["C", 0.6667, 0.6667, 0.1259], ["C", 0.8333, 0.0, 0.1259], ["C", 0.6667, 0.1667, 0.1259], ["C", 0.8333, 0.5, 0.1259], ["C", 0.0, 0.8333, 0.1259], ["C", 0.0, 0.3333, 0.1259], ["Si", 0.1667, 0.6667, 0.1679], ["Si", 0.3333, 0.0, 0.1679], ["Si", 0.1667, 0.1667, 0.1679], ["Si", 0.3333, 0.5, 0.1679], ["Si", 0.5, 0.8333, 0.1679], ["Si", 0.5, 0.3333, 0.1679], ["Si", 0.6667, 0.6667, 0.1679], ["Si", 0.8333, 0.0, 0.1679], ["Si", 0.6667, 0.1667, 0.1679], ["Si", 0.8333, 0.5, 0.1679], ["Si", 0.0, 0.8333, 0.1679], ["Si", 0.0, 0.3333, 0.1679], ["C", 1.0, 0.5, 0.1817], ["C", 0.1667, 0.8333, 0.1817], ["C", 0.0, 0.0, 0.1817], ["C", 0.1667, 0.3333, 0.1817], ["C", 0.3333, 0.6667, 0.1817], ["C", 0.3333, 0.1667, 0.1817], ["C", 0.5, 0.5, 0.1817], ["C", 0.6667, 0.8333, 0.1817], ["C", 0.5, 1.0, 0.1817], ["C", 0.6667, 0.3333, 0.1817], ["C", 0.8333, 0.6667, 0.1817], ["C", 0.8333, 0.1667, 0.1817], ["Si", 1.0, 0.5, 0.2238], ["Si", 0.1667, 0.8333, 0.2238], ["Si", 0.0, 0.0, 0.2238], ["Si", 0.1667, 0.3333, 0.2238], ["Si", 0.3333, 0.6667, 0.2238], ["Si", 0.3333, 0.1667, 0.2238], ["Si", 0.5, 0.5, 0.2238], ["Si", 0.6667, 0.8333, 0.2238], ["Si", 0.5, 1.0, 0.2238], ["Si", 0.6667, 0.3333, 0.2238], ["Si", 0.8333, 0.6667, 0.2238], ["Si", 0.8333, 0.1667, 0.2238], ["C", 0.1667, 0.6667, 0.2378], ["C", 0.3333, 0.0, 0.2378], ["C", 0.1667, 0.1667, 0.2378], ["C", 0.3333, 0.5, 0.2378], ["C", 0.5, 0.8333, 0.2378], ["C", 0.5, 0.3333, 0.2378], ["C", 0.6667, 0.6667, 0.2378], ["C", 0.8333, 0.0, 0.2378], ["C", 0.6667, 0.1667, 0.2378], ["C", 0.8333, 0.5, 0.2378], ["C", 0.0, 0.8333, 0.2378], ["C", 0.0, 0.3333, 0.2378], ["H", 0.1667, 0.6667, 0.2616], ["H", 0.3333, 0.0, 0.2616], ["H", 0.1667, 0.1667, 0.2616], ["H", 0.3333, 0.5, 0.2616], ["H", 0.5, 0.8333, 0.2616], ["H", 0.5, 0.3333, 0.2616], ["H", 0.6667, 0.6667, 0.2616], ["H", 0.8333, 0.0, 0.2616], ["H", 0.6667, 0.1667, 0.2616], ["H", 0.8333, 0.5, 0.2616], ["H", 0.0, 0.8333, 0.2616], ["H", 0.0, 0.3333, 0.2616], ["O", 0.7905, 0.3725, 0.8113], ["O", 0.1243, 0.0112, 0.7102], ["Al", 0.5498, 0.2545, 0.6753], ["O", 0.1935, 0.9536, 0.7989], ["Al", 0.9748, 0.9199, 0.894], ["Al", 0.175, 0.2698, 0.8936], ["Zn", 0.1632, 0.038, 0.9428], ["O", 0.8331, 0.1699, 0.9612], ["O", 0.4435, 0.9869, 0.7521], ["O", 0.6529, 0.3305, 0.644], ["Al", 0.1702, 0.9801, 0.8402], ["Al", 0.9373, 0.486, 0.7877], ["O", 0.2207, 0.2612, 0.6968], ["Al", 0.7893, 0.4388, 0.8486], ["Al", 0.7664, 0.1487, 0.682], ["O", 0.199, 0.8487, 0.8566], ["Al", 0.0797, 0.7808, 0.7832], ["Al", 0.5087, 0.4955, 0.8946], ["O", 0.0038, 0.1201, 0.747], ["Al", 0.8627, 0.1517, 0.9249], ["O", 0.0456, 0.4023, 0.7805], ["Al", 0.009, 0.6734, 0.6617], ["Al", 0.0521, 0.2387, 0.7785], ["O", 0.4609, 0.5216, 0.858], ["Al", 0.7697, 0.9791, 0.8248], ["Al", 0.6646, 0.9768, 0.8806], ["O", 0.0284, 0.6972, 0.7001], ["O", 0.9973, 0.7897, 0.9121], ["O", 0.8166, 0.6596, 0.9629], ["Al", 0.8451, 0.7432, 0.8298], ["Al", 0.074, 0.3978, 0.6728], ["O", 0.9946, 0.0093, 0.9626], ["O", 0.2772, 0.6402, 0.75], ["O", 0.6467, 0.0182, 0.8064], ["O", 0.4928, 0.3693, 0.694], ["O", 0.8245, 0.9609, 0.9066], ["O", 0.7821, 0.5941, 0.8521], ["Al", 0.315, 0.4001, 0.8289], ["Al", 0.4165, 0.842, 0.9402], ["O", 0.8266, 0.1124, 0.854], ["O", 0.3514, 0.6793, 0.6452], ["O", 0.3513, 0.5831, 0.8135], ["Al", 0.184, 0.6912, 0.7199], ["O", 0.0075, 0.5051, 0.6489], ["Al", 0.4116, 0.366, 0.7727], ["O", 0.4693, 0.3909, 0.8109], ["O", 0.5454, 0.8533, 0.9123], ["O", 0.18, 0.5288, 0.7002], ["O", 0.7126, 0.8891, 0.7509], ["O", 0.8552, 0.6945, 0.6475], ["O", 0.3211, 0.6963, 0.8637], ["O", 0.5064, 0.5057, 0.9646], ["O", 0.8531, 0.9245, 0.6959], ["O", 0.6729, 0.832, 0.6457], ["O", 0.6417, 0.6478, 0.9148], ["Al", 0.3439, 0.5771, 0.7211], ["Al", 0.3028, 0.1653, 0.7143], ["Al", 0.8768, 0.9496, 0.7713], ["O", 0.2605, 0.7892, 0.9168], ["Al", 0.462, 0.9843, 0.7134], ["O", 0.9292, 0.0902, 0.7995], ["Al", 0.4597, 0.6823, 0.8469], ["O", 0.6493, 0.3495, 0.9628], ["Al", 0.5605, 0.4959, 0.7229], ["O", 0.6134, 0.2895, 0.858], ["O", 0.635, 0.8382, 0.852], ["O", 0.0111, 0.2695, 0.9022], ["O", 0.6126, 0.4501, 0.7577], ["O", 0.3469, 0.1904, 0.7535], ["O", 0.3502, 0.1973, 0.6468], ["Al", 0.8409, 0.8582, 0.6595], ["O", 0.4879, 0.9945, 0.9631], ["O", 0.9796, 0.902, 0.8514], ["Al", 0.0819, 0.7264, 0.937], ["O", 0.3404, 0.8141, 0.6988], ["O", 0.7376, 0.2056, 0.7623], ["O", 0.1177, 0.645, 0.7999], ["O", 0.6216, 0.979, 0.6981], ["O", 0.4182, 0.1073, 0.6981], ["Al", 0.6846, 0.8158, 0.7155], ["Zn", 0.6187, 0.9864, 0.7639], ["Al", 0.5718, 0.1595, 0.8878], ["O", 0.7225, 0.151, 0.9024], ["Al", 0.3588, 0.0563, 0.7758], ["O", 0.3425, 0.1807, 0.9636], ["O", 0.1643, 0.3346, 0.9627], ["O", 0.5052, 0.6955, 0.7004], ["Al", 0.9723, 0.2858, 0.8642], ["O", 0.5048, 0.9789, 0.6468], ["O", 0.0201, 0.5633, 0.9592], ["Al", 0.677, 0.192, 0.7988], ["O", 0.4957, 0.1574, 0.8021], ["O", 0.9349, 0.8249, 0.7559], ["O", 0.8919, 0.5289, 0.752], ["O", 0.1311, 0.0904, 0.9007], ["O", 0.7821, 0.8299, 0.8052], ["O", 0.9545, 0.2326, 0.6935], ["Al", 0.337, 0.3424, 0.6644], ["O", 0.4324, 0.1099, 0.912], ["Al", 0.6782, 0.8161, 0.9279], ["Al", 0.2244, 0.565, 0.7861], ["Zn", 0.1273, 0.6371, 0.8495], ["O", 0.1583, 0.8062, 0.747], ["O", 0.9562, 0.4448, 0.8581], ["O", 0.7045, 0.2661, 0.6955], ["Zn", 0.3261, 0.4942, 0.9468], ["O", 0.3307, 0.4126, 0.9084], ["O", 0.1759, 0.353, 0.6465], ["O", 0.9932, 0.9994, 0.6438], ["O", 0.5065, 0.9943, 0.8683], ["Al", 0.334, 0.8537, 0.8806], ["O", 0.4745, 0.4904, 0.6447], ["O", 0.8956, 0.6646, 0.7975], ["Zn", 0.7566, 0.3424, 0.7343], ["O", 0.2357, 0.3274, 0.7897], ["O", 0.7197, 0.6633, 0.7233], ["O", 0.8193, 0.1659, 0.645], ["Al", 0.4718, 0.2524, 0.8317], ["O", 0.5765, 0.3939, 0.9143], ["O", 0.3518, 0.6812, 0.9626], ["O", 0.4014, 0.4726, 0.7406], ["O", 0.1544, 0.3222, 0.8541], ["O", 0.1697, 0.8641, 0.9639], ["O", 0.1516, 0.8172, 0.6444], ["Al", 0.0267, 0.1166, 0.7074], ["Al", 0.0416, 0.8392, 0.724], ["Al", 0.6636, 0.5299, 0.9441], ["O", 0.2957, 0.163, 0.8443], ["Al", 0.4712, 0.8181, 0.6695], ["O", 0.665, 0.8384, 0.9645], ["Al", 0.4933, 0.2362, 0.9401], ["Al", 0.7905, 0.6227, 0.7596]]}, "structure_after_r2scan": {"lattice_angstrom": [[9.228, 5.328, 0.0], [-9.228, 5.328, 0.0], [0.0, 0.0, 44.996]], "sites_fractional": [["Si", 0.0017, 0.4956, 0.6093], ["Si", 0.1657, 0.8296, 0.6093], ["Si", 0.0008, 0.0001, 0.6084], ["Si", 0.1674, 0.3334, 0.6086], ["Si", 0.3366, 0.666, 0.6095], ["Si", 0.3372, 0.166, 0.6097], ["Si", 0.4935, 0.4933, 0.6101], ["Si", 0.6644, 0.8306, 0.6086], ["Si", 0.5018, 0.9945, 0.6109], ["Si", 0.6619, 0.3288, 0.609], ["Si", 0.8348, 0.6662, 0.6086], ["Si", 0.8294, 0.164, 0.6089], ["C", 0.1669, 0.663, 0.5955], ["C", 0.3343, 0.9974, 0.5969], ["C", 0.1689, 0.1666, 0.596], ["C", 0.3318, 0.4985, 0.5948], ["C", 0.5009, 0.8314, 0.5947], ["C", 0.4991, 0.332, 0.5944], ["C", 0.6652, 0.6624, 0.5966], ["C", 0.832, 0.9983, 0.5951], ["C", 0.6642, 0.1635, 0.5952], ["C", 0.8345, 0.4983, 0.5968], ["C", 0.0001, 0.8324, 0.5946], ["C", 0.9992, 0.3302, 0.5957], ["Si", 0.1667, 0.6656, 0.5534], ["Si", 0.334, 0.9998, 0.5538], ["Si", 0.1675, 0.1669, 0.5533], ["Si", 0.333, 0.4997, 0.5531], ["Si", 0.5004, 0.8334, 0.5531], ["Si", 0.4994, 0.3329, 0.5531], ["Si", 0.6662, 0.6656, 0.5535], ["Si", 0.8325, 0.9996, 0.5531], ["Si", 0.6654, 0.1653, 0.5533], ["Si", 0.8338, 0.5, 0.5534], ["Si", 0.9999, 0.8331, 0.5529], ["Si", 0.0002, 0.3333, 0.5531], ["C", 0.1667, 0.5, 0.5392], ["C", 0.3333, 0.8333, 0.5392], ["C", 0.1667, 1.0, 0.5392], ["C", 0.3333, 0.3333, 0.5392], ["C", 0.5, 0.6667, 0.5392], ["C", 0.5, 0.1667, 0.5392], ["C", 0.6667, 0.5, 0.5392], ["C", 0.8333, 0.8333, 0.5392], ["C", 0.6667, 1.0, 0.5392], ["C", 0.8333, 0.3333, 0.5392], ["C", 0.0, 0.6667, 0.5392], ["C", 0.0, 0.1667, 0.5392], ["Si", 0.1667, 0.5, 0.4971], ["Si", 0.3333, 0.8333, 0.4971], ["Si", 0.1667, 1.0, 0.4971], ["Si", 0.3333, 0.3333, 0.4971], ["Si", 0.5, 0.6667, 0.4971], ["Si", 0.5, 0.1667, 0.4971], ["Si", 0.6667, 0.5, 0.4971], ["Si", 0.8333, 0.8333, 0.4971], ["Si", 0.6667, 1.0, 0.4971], ["Si", 0.8333, 0.3333, 0.4971], ["Si", 0.0, 0.6667, 0.4971], ["Si", 0.0, 0.1667, 0.4971], ["C", 0.1667, 0.6667, 0.4831], ["C", 0.3333, 0.0, 0.4831], ["C", 0.1667, 0.1667, 0.4831], ["C", 0.3333, 0.5, 0.4831], ["C", 0.5, 0.8333, 0.4831], ["C", 0.5, 0.3333, 0.4831], ["C", 0.6667, 0.6667, 0.4831], ["C", 0.8333, 0.0, 0.4831], ["C", 0.6667, 0.1667, 0.4831], ["C", 0.8333, 0.5, 0.4831], ["C", 0.0, 0.8333, 0.4831], ["C", 0.0, 0.3333, 0.4831], ["Si", 0.1667, 0.6667, 0.4412], ["Si", 0.3333, 0.0, 0.4412], ["Si", 0.1667, 0.1667, 0.4412], ["Si", 0.3333, 0.5, 0.4412], ["Si", 0.5, 0.8333, 0.4412], ["Si", 0.5, 0.3333, 0.4412], ["Si", 0.6667, 0.6667, 0.4412], ["Si", 0.8333, 0.0, 0.4412], ["Si", 0.6667, 0.1667, 0.4412], ["Si", 0.8333, 0.5, 0.4412], ["Si", 0.0, 0.8333, 0.4412], ["Si", 0.0, 0.3333, 0.4412], ["C", 1.0, 0.5, 0.4273], ["C", 0.1667, 0.8333, 0.4273], ["C", 0.0, 0.0, 0.4273], ["C", 0.1667, 0.3333, 0.4273], ["C", 0.3333, 0.6667, 0.4273], ["C", 0.3333, 0.1667, 0.4273], ["C", 0.5, 0.5, 0.4273], ["C", 0.6667, 0.8333, 0.4273], ["C", 0.5, 1.0, 0.4273], ["C", 0.6667, 0.3333, 0.4273], ["C", 0.8333, 0.6667, 0.4273], ["C", 0.8333, 0.1667, 0.4273], ["Si", 1.0, 0.5, 0.3852], ["Si", 0.1667, 0.8333, 0.3852], ["Si", 0.0, 0.0, 0.3852], ["Si", 0.1667, 0.3333, 0.3852], ["Si", 0.3333, 0.6667, 0.3852], ["Si", 0.3333, 0.1667, 0.3852], ["Si", 0.5, 0.5, 0.3852], ["Si", 0.6667, 0.8333, 0.3852], ["Si", 0.5, 1.0, 0.3852], ["Si", 0.6667, 0.3333, 0.3852], ["Si", 0.8333, 0.6667, 0.3852], ["Si", 0.8333, 0.1667, 0.3852], ["C", 0.1667, 0.6667, 0.3712], ["C", 0.3333, 0.0, 0.3712], ["C", 0.1667, 0.1667, 0.3712], ["C", 0.3333, 0.5, 0.3712], ["C", 0.5, 0.8333, 0.3712], ["C", 0.5, 0.3333, 0.3712], ["C", 0.6667, 0.6667, 0.3712], ["C", 0.8333, 0.0, 0.3712], ["C", 0.6667, 0.1667, 0.3712], ["C", 0.8333, 0.5, 0.3712], ["C", 0.0, 0.8333, 0.3712], ["C", 0.0, 0.3333, 0.3712], ["H", 0.1667, 0.6667, 0.3474], ["H", 0.3333, 0.0, 0.3474], ["H", 0.1667, 0.1667, 0.3474], ["H", 0.3333, 0.5, 0.3474], ["H", 0.5, 0.8333, 0.3474], ["H", 0.5, 0.3333, 0.3474], ["H", 0.6667, 0.6667, 0.3474], ["H", 0.8333, 0.0, 0.3474], ["H", 0.6667, 0.1667, 0.3474], ["H", 0.8333, 0.5, 0.3474], ["H", 0.0, 0.8333, 0.3474], ["H", 0.0, 0.3333, 0.3474], ["Si", 0.0044, 0.511, 0.9961], ["Si", 0.1668, 0.8385, 0.0006], ["Si", 0.9968, 0.0013, 0.9986], ["Si", 0.1629, 0.3318, 0.9989], ["Si", 0.337, 0.669, 0.0005], ["Si", 0.3342, 0.1697, 0.001], ["Si", 0.5004, 0.5011, 0.0017], ["Si", 0.6683, 0.8347, 0.0008], ["Si", 0.4986, 0.9985, 0.0002], ["Si", 0.6663, 0.3345, 0.0009], ["Si", 0.8296, 0.6655, 0.9995], ["Si", 0.834, 0.1677, 0.9977], ["C", 0.1698, 0.6712, 0.013], ["C", 0.334, 0.0027, 0.0143], ["C", 0.1657, 0.1667, 0.0135], ["C", 0.332, 0.5, 0.0137], ["C", 0.5012, 0.8345, 0.0144], ["C", 0.5004, 0.3345, 0.0149], ["C", 0.6665, 0.6678, 0.0147], ["C", 0.8334, 0.0029, 0.0137], ["C", 0.6666, 0.1669, 0.0127], ["C", 0.8349, 0.5011, 0.013], ["C", 0.9971, 0.8334, 0.0132], ["C", 0.9985, 0.3382, 0.0117], ["Si", 0.1669, 0.6669, 0.0554], ["Si", 0.3333, 0.0003, 0.0561], ["Si", 0.1661, 0.1664, 0.0555], ["Si", 0.3328, 0.4998, 0.0558], ["Si", 0.5001, 0.8335, 0.0561], ["Si", 0.4998, 0.3333, 0.0564], ["Si", 0.6669, 0.667, 0.0562], ["Si", 0.8337, 0.0009, 0.0555], ["Si", 0.667, 0.1666, 0.0554], ["Si", 0.8342, 0.5, 0.0553], ["Si", 0.9989, 0.8332, 0.0555], ["Si", 0.9993, 0.3346, 0.0546], ["C", 0.1667, 0.5, 0.0698], ["C", 0.3333, 0.8333, 0.0698], ["C", 0.1667, 1.0, 0.0698], ["C", 0.3333, 0.3333, 0.0698], ["C", 0.5, 0.6667, 0.0698], ["C", 0.5, 0.1667, 0.0698], ["C", 0.6667, 0.5, 0.0698], ["C", 0.8333, 0.8333, 0.0698], ["C", 0.6667, 1.0, 0.0698], ["C", 0.8333, 0.3333, 0.0698], ["C", 0.0, 0.6667, 0.0698], ["C", 0.0, 0.1667, 0.0698], ["Si", 0.1667, 0.5, 0.1119], ["Si", 0.3333, 0.8333, 0.1119], ["Si", 0.1667, 1.0, 0.1119], ["Si", 0.3333, 0.3333, 0.1119], ["Si", 0.5, 0.6667, 0.1119], ["Si", 0.5, 0.1667, 0.1119], ["Si", 0.6667, 0.5, 0.1119], ["Si", 0.8333, 0.8333, 0.1119], ["Si", 0.6667, 1.0, 0.1119], ["Si", 0.8333, 0.3333, 0.1119], ["Si", 0.0, 0.6667, 0.1119], ["Si", 0.0, 0.1667, 0.1119], ["C", 0.1667, 0.6667, 0.1259], ["C", 0.3333, 0.0, 0.1259], ["C", 0.1667, 0.1667, 0.1259], ["C", 0.3333, 0.5, 0.1259], ["C", 0.5, 0.8333, 0.1259], ["C", 0.5, 0.3333, 0.1259], ["C", 0.6667, 0.6667, 0.1259], ["C", 0.8333, 0.0, 0.1259], ["C", 0.6667, 0.1667, 0.1259], ["C", 0.8333, 0.5, 0.1259], ["C", 0.0, 0.8333, 0.1259], ["C", 0.0, 0.3333, 0.1259], ["Si", 0.1667, 0.6667, 0.1679], ["Si", 0.3333, 0.0, 0.1679], ["Si", 0.1667, 0.1667, 0.1679], ["Si", 0.3333, 0.5, 0.1679], ["Si", 0.5, 0.8333, 0.1679], ["Si", 0.5, 0.3333, 0.1679], ["Si", 0.6667, 0.6667, 0.1679], ["Si", 0.8333, 0.0, 0.1679], ["Si", 0.6667, 0.1667, 0.1679], ["Si", 0.8333, 0.5, 0.1679], ["Si", 0.0, 0.8333, 0.1679], ["Si", 0.0, 0.3333, 0.1679], ["C", 1.0, 0.5, 0.1817], ["C", 0.1667, 0.8333, 0.1817], ["C", 0.0, 0.0, 0.1817], ["C", 0.1667, 0.3333, 0.1817], ["C", 0.3333, 0.6667, 0.1817], ["C", 0.3333, 0.1667, 0.1817], ["C", 0.5, 0.5, 0.1817], ["C", 0.6667, 0.8333, 0.1817], ["C", 0.5, 1.0, 0.1817], ["C", 0.6667, 0.3333, 0.1817], ["C", 0.8333, 0.6667, 0.1817], ["C", 0.8333, 0.1667, 0.1817], ["Si", 1.0, 0.5, 0.2238], ["Si", 0.1667, 0.8333, 0.2238], ["Si", 0.0, 0.0, 0.2238], ["Si", 0.1667, 0.3333, 0.2238], ["Si", 0.3333, 0.6667, 0.2238], ["Si", 0.3333, 0.1667, 0.2238], ["Si", 0.5, 0.5, 0.2238], ["Si", 0.6667, 0.8333, 0.2238], ["Si", 0.5, 1.0, 0.2238], ["Si", 0.6667, 0.3333, 0.2238], ["Si", 0.8333, 0.6667, 0.2238], ["Si", 0.8333, 0.1667, 0.2238], ["C", 0.1667, 0.6667, 0.2378], ["C", 0.3333, 0.0, 0.2378], ["C", 0.1667, 0.1667, 0.2378], ["C", 0.3333, 0.5, 0.2378], ["C", 0.5, 0.8333, 0.2378], ["C", 0.5, 0.3333, 0.2378], ["C", 0.6667, 0.6667, 0.2378], ["C", 0.8333, 0.0, 0.2378], ["C", 0.6667, 0.1667, 0.2378], ["C", 0.8333, 0.5, 0.2378], ["C", 0.0, 0.8333, 0.2378], ["C", 0.0, 0.3333, 0.2378], ["H", 0.1667, 0.6667, 0.2616], ["H", 0.3333, 0.0, 0.2616], ["H", 0.1667, 0.1667, 0.2616], ["H", 0.3333, 0.5, 0.2616], ["H", 0.5, 0.8333, 0.2616], ["H", 0.5, 0.3333, 0.2616], ["H", 0.6667, 0.6667, 0.2616], ["H", 0.8333, 0.0, 0.2616], ["H", 0.6667, 0.1667, 0.2616], ["H", 0.8333, 0.5, 0.2616], ["H", 0.0, 0.8333, 0.2616], ["H", 0.0, 0.3333, 0.2616], ["O", 0.7868, 0.3405, 0.8107], ["O", 0.1193, 0.9849, 0.7112], ["Al", 0.5362, 0.2242, 0.6735], ["O", 0.1988, 0.9208, 0.7995], ["Al", 0.9737, 0.8927, 0.894], ["Al", 0.1755, 0.2422, 0.8942], ["Zn", 0.1623, 0.023, 0.944], ["O", 0.8311, 0.1619, 0.9615], ["O", 0.4352, 0.9569, 0.7521], ["O", 0.6494, 0.3225, 0.6445], ["Al", 0.1711, 0.9394, 0.8411], ["Al", 0.9319, 0.458, 0.7873], ["O", 0.2091, 0.2324, 0.6961], ["Al", 0.7884, 0.4043, 0.8481], ["Al", 0.7557, 0.1251, 0.6803], ["O", 0.1953, 0.8028, 0.856], ["Al", 0.0967, 0.7447, 0.7851], ["Al", 0.506, 0.47, 0.8952], ["O", 0.99, 0.086, 0.7461], ["Al", 0.8645, 0.1275, 0.9264], ["O", 0.0245, 0.3629, 0.7785], ["Al", 0.007, 0.6603, 0.6614], ["Al", 0.0382, 0.2058, 0.7766], ["O", 0.462, 0.492, 0.858], ["Al", 0.7682, 0.9465, 0.8244], ["Al", 0.6673, 0.9488, 0.8808], ["O", 0.0254, 0.6734, 0.6998], ["O", 0.9944, 0.7636, 0.9125], ["O", 0.8086, 0.6476, 0.9634], ["Al", 0.8501, 0.7125, 0.829], ["Al", 0.0564, 0.3683, 0.6717], ["O", 0.994, 0.0048, 0.9626], ["O", 0.2677, 0.6028, 0.7494], ["O", 0.648, 0.9888, 0.8056], ["O", 0.4784, 0.3349, 0.6946], ["O", 0.8237, 0.9331, 0.9069], ["O", 0.7844, 0.5614, 0.8507], ["Al", 0.3142, 0.3799, 0.83], ["Al", 0.4224, 0.8346, 0.9407], ["O", 0.8278, 0.0769, 0.854], ["O", 0.3542, 0.6753, 0.6451], ["O", 0.35, 0.556, 0.8144], ["Al", 0.1772, 0.6601, 0.7194], ["O", 0.0048, 0.4942, 0.6484], ["Al", 0.4039, 0.3422, 0.7722], ["O", 0.44, 0.34, 0.8113], ["O", 0.5467, 0.8332, 0.9132], ["O", 0.1699, 0.4986, 0.6993], ["O", 0.6997, 0.8481, 0.7511], ["O", 0.8529, 0.6843, 0.6476], ["O", 0.3221, 0.6578, 0.8663], ["O", 0.5048, 0.497, 0.965], ["O", 0.8463, 0.8969, 0.6962], ["O", 0.6699, 0.8269, 0.6462], ["O", 0.6362, 0.6253, 0.9148], ["Al", 0.3397, 0.5514, 0.7193], ["Al", 0.2971, 0.1421, 0.7137], ["Al", 0.8686, 0.9152, 0.7707], ["O", 0.2641, 0.773, 0.9174], ["Al", 0.4539, 0.9587, 0.7133], ["O", 0.9287, 0.0572, 0.7991], ["Al", 0.4614, 0.6538, 0.8471], ["O", 0.6488, 0.3381, 0.9639], ["Al", 0.5544, 0.4615, 0.723], ["O", 0.6126, 0.2586, 0.8581], ["O", 0.6346, 0.8092, 0.8523], ["O", 0.011, 0.2395, 0.9024], ["O", 0.6036, 0.4335, 0.7603], ["O", 0.3393, 0.165, 0.7538], ["O", 0.3493, 0.1814, 0.6467], ["Al", 0.8371, 0.844, 0.6592], ["O", 0.4889, 0.9879, 0.9638], ["O", 0.9816, 0.8685, 0.8517], ["Al", 0.0872, 0.7113, 0.9373], ["O", 0.3362, 0.7864, 0.6994], ["O", 0.7267, 0.168, 0.7606], ["O", 0.1195, 0.6017, 0.8006], ["O", 0.6128, 0.9586, 0.6971], ["O", 0.4083, 0.079, 0.6979], ["Al", 0.683, 0.7752, 0.7159], ["Zn", 0.6077, 0.9487, 0.7631], ["Al", 0.5719, 0.1287, 0.8878], ["O", 0.726, 0.1239, 0.9019], ["Al", 0.3581, 0.0329, 0.7756], ["O", 0.3443, 0.1708, 0.9637], ["O", 0.1629, 0.3307, 0.9632], ["O", 0.5045, 0.6739, 0.7001], ["Al", 0.9697, 0.25, 0.8644], ["O", 0.5123, 0.9808, 0.6472], ["O", 0.0203, 0.5523, 0.9601], ["Al", 0.6744, 0.161, 0.7974], ["O", 0.4954, 0.1287, 0.8019], ["O", 0.9182, 0.7917, 0.7538], ["O", 0.8809, 0.4929, 0.7514], ["O", 0.1295, 0.0628, 0.9017], ["O", 0.7819, 0.7975, 0.8055], ["O", 0.942, 0.2045, 0.6943], ["Al", 0.3285, 0.3217, 0.6644], ["O", 0.4403, 0.0871, 0.9133], ["Al", 0.6769, 0.7927, 0.929], ["Al", 0.2178, 0.5092, 0.7845], ["Zn", 0.1308, 0.5947, 0.8492], ["O", 0.1479, 0.7693, 0.7475], ["O", 0.9539, 0.4076, 0.8579], ["O", 0.6946, 0.2409, 0.6942], ["Zn", 0.3258, 0.4843, 0.9463], ["O", 0.3279, 0.3892, 0.9088], ["O", 0.1698, 0.3366, 0.6464], ["O", 0.9883, 0.9907, 0.6445], ["O", 0.505, 0.9627, 0.8686], ["Al", 0.3336, 0.8183, 0.8806], ["O", 0.4664, 0.4739, 0.6457], ["O", 0.9075, 0.6388, 0.7967], ["Zn", 0.7703, 0.3088, 0.732], ["O", 0.2274, 0.3235, 0.7863], ["O", 0.7158, 0.6242, 0.7209], ["O", 0.8339, 0.175, 0.6449], ["Al", 0.4662, 0.2152, 0.8324], ["O", 0.5732, 0.3716, 0.9154], ["O", 0.3539, 0.6736, 0.9632], ["O", 0.3953, 0.4447, 0.7389], ["O", 0.1551, 0.2901, 0.8542], ["O", 0.1686, 0.8523, 0.9639], ["O", 0.1475, 0.8084, 0.6449], ["Al", 0.0174, 0.088, 0.7068], ["Al", 0.0373, 0.8118, 0.7246], ["Al", 0.659, 0.5099, 0.9449], ["O", 0.2999, 0.1148, 0.8484], ["Al", 0.4787, 0.8067, 0.6696], ["O", 0.6663, 0.8316, 0.9649], ["Al", 0.4964, 0.214, 0.9411], ["Al", 0.7882, 0.5933, 0.7584]]}, "definitions": "The barrier for holes is the channel's valence edge less the insulator's, and that for electrons is the insulator's conduction edge less the channel's. By our own rule, the glass's valence edge passes over one filled level for every 20 anions, which in oxides usually puts it 0.2 to 0.7 eV under the highest, and with nitrogen can put it further. Its conduction edge passes over up to as many empty levels that are spread over fewer than ten atoms.", "run_times": ["r²SCAN and HSE06 on the channel's crystal (8 atoms): 8 s on 16 vCPUs (Intel Xeon).", "melt, quench and vibrations of the glass with PET-MAD, 6 runs (125 atoms): 2,875 to 2,987 s each on 4 vCPUs (AMD EPYC).", "r²SCAN relaxation of the glass in the DFT code, 6 runs (125 atoms): 141 to 419 s each on 16 vCPUs (AMD EPYC, Intel Xeon).", "levels of the glass in the DFT code, once with HSE06 and twice with dielectric-dependent PBE0, 6 runs (125 atoms): 167 to 326 s each on 16 vCPUs (AMD EPYC, Intel Xeon).", "melt and quench of the insulator on the channel with PET-MAD, 10 runs (300 atoms): 976 to 2,185 s each on 16 vCPUs (AMD EPYC).", "r²SCAN relaxation of the stack in the DFT code, 10 runs (396 atoms): 149 to 284 s each on 16 vCPUs (AMD EPYC, Intel Xeon)."]}